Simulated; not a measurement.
{"formula": "SeS", "space_group": "Fddd", "property": "relaxed structure and formation energy", "method": {"name": "r²SCAN+rVV10", "program": "dft", "known_error": "On crystals of molecules or chains in our tests, it missed measured formation enthalpies by 0.07 eV per atom and volumes by 3% on average. Its competing phases and elements may have used any of our builds. Put on one zero, their energies agreed within 0.13 meV per atom in nine of ten, but about one magnetic run in fifty ended in another state."}, "notes": ["The hull is built from a list of measured and predicted phases of these elements, in the same method. Most of those were relaxed by a learned potential and then loosely by DFT, which in a few left the potential's cell as it was.", "The formation energy is relative to trigonal Se and orthorhombic S₈.", "The gap in r²SCAN+rVV10 is typically 20 to 30% too narrow, by our tests."], "values": {"formation_energy_eV_per_atom": 0.134, "energy_above_hull_meV_per_atom": 134, "cohesive_energy_eV_per_atom": 2.75, "band_gap_eV": 1.3, "gap_is_direct": false, "least_direct_gap_eV": 1.43, "density_g_per_cm3": 2.6, "volume_Å3_per_atom": 35.47, "magnetic_order": "none", "dimensions_of_bonding": 1, "is_polar": false, "nearest_neighbours_Å": {"Se–S": 2.2}, "neighbours": {"Se": "2 S at 2.20 Å (107° apart)", "S": "2 Se at 2.20 Å (111° apart)"}, "lowest_mixture_of_other_formulas": [{"formula": "S", "share_of_atoms": 0.5}, {"formula": "Se", "share_of_atoms": 0.5}], "energy_above_that_mixture_meV_per_atom": 134}, "measured": ["Measured on Se4S4 (phase not stated): density 3.29 g/cm³.", "Measured on Se4S4 (phase not stated): density 3.2 g/cm³."], "structure": {"origin_choice": 2, "cell": {"a": 5.032, "b": 11.801, "c": 19.114}, "sites": [["Se", "16g", 0.125, 0.125, 0.3066], ["S", "16f", 0.125, 0.2699, 0.125]], "relaxed_in": "r²SCAN+rVV10", "before_relaxation": {"source": "a calculated one from the Alexandria database", "space_group": "Fddd", "origin_choice": 2, "cell": {"a": 5.538, "b": 12.546, "c": 20.581}, "sites": [["Se", "16g", 0.125, 0.125, 0.3143], ["S", "16f", 0.125, 0.2795, 0.125]]}}, "notes_on_the_results": {"notes": ["DFT reaches this structure both by itself and after a learned potential has taken the relaxation's first steps. No distortion of lower symmetry was looked for, except any that an order of spins or orbitals brings, so the crystal may be unstable against one.", "The strongest bonds, judged by their lengths, form chains, and the shortest contact between those is S–S at 3.42 Å.", "Another structure of this formula, one built by analogy with a form of TeSe, in space group P1, lies 92 meV per atom below the crystal. That structure has a formation energy of 0.042 eV per atom and 25.7 Å³ per atom, and is listed with 6 atoms in its primitive cell. On its own mesh of k-points, that structure's gap is 1.6 eV in r²SCAN+rVV10.", "No moments survive from a start with parallel spins.", "The band gap is indirect, from Γ to a point near k = (0, 0.48, 0). At their nearest, the two edges' k-points lie 0.26 Å⁻¹ apart. The least direct gap lies at a point near k = (0, 0.3, 0). Here k is in the reciprocal axes of the conventional cell."]}, "run_times": {"relaxation_and_ground_state": ["The learned potential PET-MAD, first guess at the structure, which DFT may not use (8 atoms): 12 s on 4 vCPUs (AMD EPYC).", "r²SCAN+rVV10 single point, 2 runs (8 atoms, spin-polarised): 13 s (48 k-points) and 13 s (32 k-points) on 4 vCPUs (AMD EPYC).", "r²SCAN+rVV10 relaxation, 3 runs (8 atoms): from 11 s (20 k-points, 5 steps) to 21 s (48 k-points, 8 steps) on 4 vCPUs, summing to 46 s.", "r²SCAN+rVV10 relaxation (8 atoms, 160 k-points, 2 steps): 7 s on 16 vCPUs (AMD EPYC).", "r²SCAN+rVV10 single point with band energies (8 atoms, 48 k-points, bands at 72 k-points): 5 s on 16 vCPUs (AMD EPYC).", "r²SCAN+rVV10 single point with band energies (8 atoms, 48 k-points, bands at 22 k-points): 12 s on 4 vCPUs (Intel Xeon).", "Together these used 9.6 vCPU-minutes."]}}